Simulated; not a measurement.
{"formula": "Hg3(AsO4)Cl", "space_group": "P2_13", "property": "electric field gradients and quadrupole couplings", "method": {"name": "r²SCAN", "program": "dft", "known_error": "These runs use's own PAW data, which differ from the ground state's."}, "notes": ["The gradients are for atoms at rest. Vzz is the tensor's principal value of largest size. A coupling is the size of eQVzz/h, for the isotope's tabulated quadrupole moment Q (Stone, IAEA, INDC(NDS)-0833, 2021). A site's number counts its element's sites in the structure's order.", "Spin–orbit coupling is left out, which can move the gradients at and beside Hg. In our tests it moved some heavy elements' by next to nothing, and Bi's in Bi₂Se₃ by over half.", "We haven't compared a gradient at Hg with measurement, so the known error doesn't cover it.", "The remaining notes are on the crystal's structure and ground state.", "The gap in r²SCAN is typically 20 to 30% too narrow, by our tests."], "values": {"sites": {"Hg": {"Vzz_1e21_V_per_m2": -27.5, "asymmetry": 0.49, "Vzz_axis": "at 20° to its shortest bond (to O)", "isotope": "201Hg", "quadrupole_coupling_size_MHz": 257, "highest_NQR_line_MHz": 133}, "As": {"Vzz_1e21_V_per_m2": -5.09, "asymmetry": 0.0, "isotope": "75As", "quadrupole_coupling_size_MHz": 38.3, "highest_NQR_line_MHz": 19.1}, "O1": {"Vzz_1e21_V_per_m2": 13.4, "asymmetry": 0.0, "isotope": "17O", "quadrupole_coupling_size_MHz": 8.32, "highest_NQR_line_MHz": 2.5}, "O2": {"Vzz_1e21_V_per_m2": 11.6, "asymmetry": 0.78, "isotope": "17O", "quadrupole_coupling_size_MHz": 7.17, "highest_NQR_line_MHz": 1.97}, "Cl": {"Vzz_1e21_V_per_m2": -2.24, "asymmetry": 0.0, "isotope": "35Cl", "quadrupole_coupling_size_MHz": 4.42, "highest_NQR_line_MHz": 2.21}}}, "structure": {"cell": {"a": 8.464}, "sites": [["Hg", "12b", 0.0539, 0.3995, 0.3542], ["As", "4a", 0.4807, 0.4807, 0.4807], ["O", "4a", 0.3665, 0.3665, 0.3665], ["O", "12b", 0.1006, 0.1264, 0.3965], ["Cl", "4a", 0.7336, 0.7336, 0.7336]], "relaxed_in": "r²SCAN", "starting_structure": "a measured one from the Crystallography Open Database"}, "ground_state": {"method": "r²SCAN", "program": "dft", "energy_above_hull_meV_per_atom": 0, "magnetic_order": "none"}, "run_times": {"this_property": ["r²SCAN single point with electric field gradients (36 atoms, 5×5×5 k-mesh): 72 s on 4 vCPUs (Intel Xeon)."]}}